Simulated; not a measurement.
{"formula": "Mg7Zn3", "space_group": "P6_3mc", "property": "relaxed structure and formation energy", "method": {"name": "r²SCAN", "program": "dft", "known_error": "On alloys and other crystals with few anions or none in our tests, it missed measured formation enthalpies by 0.05 eV per atom and volumes by 1.5% on average. Its competing phases and elements may have used any of our builds. Put on one zero, their energies agreed within 0.13 meV per atom in nine of ten, but about one magnetic run in fifty ended in another state."}, "notes": ["A learned potential took the relaxation's first steps, and DFT finished it. No distortion of lower symmetry was looked for, except any that an order of spins or orbitals brings, so the crystal may be unstable against one.", "The hull is built from a list of measured and predicted phases of these elements, in the same method. Most of those were relaxed by a learned potential and then loosely by DFT, which in a few left the potential's cell as it was.", "The states at the Fermi level are averaged over about 0.1 eV.", "A label such as Mg1 counts that element's sites, in the structure's order.", "The formation energy is relative to hcp Mg and hcp Zn."], "values": {"formation_energy_eV_per_atom": -0.031, "energy_above_hull_meV_per_atom": 43, "cohesive_energy_eV_per_atom": 1.67, "band_gap_eV": 0.0, "states_at_fermi_level_per_eV_per_atom": 0.31, "unenhanced_sommerfeld_coefficient_mJ_per_K2_per_mol_of_atoms": 0.74, "density_g_per_cm3": 3.02, "volume_Å3_per_atom": 20.16, "magnetic_order": "none", "dimensions_of_bonding": 3, "is_polar": true, "nearest_neighbours_Å": {"Mg–Zn": 2.74}, "neighbours": {"Mg1": "3 Zn at 2.74 Å and 9 Mg (6 at 3.02 and 3 at 3.09 Å) [icosahedron]", "Mg2": "3 Zn (2 at 2.86 and 1 at 2.95 Å) and 7 Mg at 3.02 to 3.29 Å", "Mg3": "4 Zn at 2.80 Å and 8 Mg at 3.02 to 3.29 Å", "Zn": "8 Mg at 2.74 to 2.95 Å and 2 Zn at 2.80 Å"}, "lowest_mixture_of_other_formulas": [{"formula": "Mg", "share_of_atoms": 0.55}, {"formula": "MgZn2", "space_group": "P6_3/mmc", "share_of_atoms": 0.45, "formation_energy_eV_per_atom": -0.165, "structure_is_from": "the Materials Project"}], "energy_above_that_mixture_meV_per_atom": 43}, "measured": ["Measured on Mg70Zn30 (amorphous): density 2.92 g/cm³."], "structure": {"cell": {"a": 8.286, "c": 6.781}, "sites": [["Mg", "2b", "1/3", "2/3", 0], ["Mg", "6c", 0.1244, 0.8756, 0.0575], ["Mg", "6c", 0.4632, 0.5368, 0.3513], ["Zn", "6c", 0.2209, 0.7791, 0.6741]], "relaxed_in": "r²SCAN", "before_relaxation": {"source": "a calculated one from the Alexandria database", "space_group": "P6_3mc", "cell": {"a": 8.615, "c": 6.418}, "sites": [["Mg", "2b", "1/3", "2/3", 0], ["Mg", "6c", 0.1227, 0.8773, 0.0707], ["Mg", "6c", 0.4673, 0.5327, 0.351], ["Zn", "6c", 0.2156, 0.7844, 0.6698]]}}, "notes_on_the_results": {"notes": ["Another structure of this formula, one from Alexandria in space group C2/m, lies 4 meV per atom below the crystal, which counts as a tie, and its volume is about 4% smaller.", "No lower state came from starting with parallel spins."]}, "run_times": {"relaxation_and_ground_state": ["The learned potential PET-MAD, first guess at the structure, which DFT may not use (20 atoms): 14 s on 4 vCPUs (AMD EPYC).", "r²SCAN single point, 2 runs (20 atoms): 34 s (150 k-points, light settings) and 65 s (36 k-points, spin-polarised) on 4 vCPUs (Intel Xeon).", "r²SCAN single point, 3 runs (20 atoms): from 9 s to 25 s (both of those: 150 k-points, spin-polarised, light settings) on 16 vCPUs, summing to 54 s.", "r²SCAN relaxation, 2 runs (20 atoms): 29 s (150 k-points, 8 steps) and 65 s (288 k-points, 11 steps) on 16 vCPUs (Intel Xeon).", "r²SCAN single point with band energies (20 atoms, 150 k-points, bands at 68 k-points): 32 s on 16 vCPUs (Intel Xeon).", "Together these used 56 vCPU-minutes."]}}